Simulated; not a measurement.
{"formula": "Y4Ta2In3C3", "space_group": "C2/c", "property": "plasma frequency and Fermi velocity", "method": {"name": "r²SCAN", "program": "The DFT code and BoltzTraP2 26.3.1", "known_error": "In our tests on 28 metals, its plasma frequencies missed the measured ones by 13% in the median and were mostly too high, most of all in the magnets Fe and FeSn, at 1.7 and 2.6 times the measured."}, "notes": ["BoltzTraP2 interpolated the bands from 2566 irreducible k-points. The sums over the Fermi surface are at 300 K, without spin–orbit coupling. The plasma frequency is Drude's, unscreened. All electrons are taken to have one mean free path λ, which isn't calculated. Correlations that make electrons heavier are left out."], "structure": {"cell": {"a": 10.4, "b": 6.044, "c": 15.446, "beta": 103.74}, "sites": [["Y", "8f", 0.1162, 0.0716, 0.0936], ["Y", "8f", 0.2112, 0.0908, 0.4064], ["Ta", "8f", 0.0651, 0.4109, 0.9303], ["In", "4e", 0, 0.8625, 0.25], ["In", "8f", 0.1397, 0.4432, 0.2461], ["C", "4c", 0.25, 0.25, 0], ["C", "8f", 0.0726, 0.282, 0.4999]], "relaxed_in": "r²SCAN", "starting_structure": "a calculated one from the Open Quantum Materials Database"}, "values": {"plasma_frequency_eV": 2.47, "rms_fermi_velocity_1e5_m_per_s": 3.6, "resistivity_times_mean_free_path_1e-16_ohm_m2": 30.4, "lowest_plasma_frequency_eV": 1.28, "highest_plasma_frequency_eV": 2.9, "resistivity_times_mean_free_path_along_best_axis_1e-16_ohm_m2": 22.3, "resistivity_times_mean_free_path_along_worst_axis_1e-16_ohm_m2": 97.7}, "ground_state": {"method": "r²SCAN", "program": "dft", "energy_above_hull_meV_per_atom": 76, "magnetic_order": "none"}, "notes_on_the_results": {"notes": ["The plasma frequency is 2.90 eV along a, 2.86 along b and 1.28 normal to the ab plane, with a root mean square of 2.47. On their own k-mesh, these sums have 0.35 states per eV and atom at the Fermi level.", "The resistivity times λ is 22.3 × 10⁻¹⁶ Ω m² along a, 22.9 along b and 97.7 normal to the ab plane, with a harmonic mean of 30.4."]}, "run_times": {"this_property": ["r²SCAN single point with band energies, 11 runs (24 atoms, 96 k-points): from 26 s (bands at 50 k-points) to 3.4 min (bands at 855 k-points) on 16 vCPUs (Intel Xeon), summing to 20 min.", "BoltzTraP2, band interpolation and Boltzmann transport, 5 runs (24 atoms, 8 bands): from 2 s (50 irreducible k-points) to 33 s (2,566 irreducible k-points) on 4 vCPUs (AMD EPYC), summing to 45 s.", "Together these used 5.4 vCPU-hours."]}}